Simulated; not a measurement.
{"series": "Ions by the loss of PF3 from M(CO)3(PF3), in the gas", "what_changes": "the central atom, M", "about": "These values are gathered from the members' own records, and the series may have further members that aren't given here. A pair of members is compared in the methods that have both. The methods disagree on it if two put it in opposite orders, each by more than any stated margin, and it's otherwise too close to tell if one is within that margin. Signs are counted likewise. A percentage is null where the mean size is within the margin. Agreement between methods doesn't show that they're right.", "quantities": [{"quantity": "the threshold at 0 K of dissociative attachment, with the electron on what is lost, in eV", "methods_and_checks": ["A threshold is the least energy that an electron has to bring for the parts at rest, with no barrier or resonance calculated, and a negative one means that the step gives out energy. Single points in PySCF, in a triple-zeta basis with diffuse functions (quadruple zeta for CCSD(T)), on ωB97X-D3(BJ) structures, with a shared spin–orbit shift and, unless the value is vertical, zero-point energy. A member may never have been made. Each ion has the lowest form that any start reached. Other isomers weren't searched for, and may lie lower. Thresholds of attachment aren't checked against measurements."], "members": [{"member": "e⁻ + Mo(CO)3(PF3) → Mo(CO)3 + PF3⁻", "ωB97M-V": 1.77, "PBE0-D3(BJ)": 1.7, "r²SCAN-D4": 1.65, "B2GP-PLYP-D3(BJ)": 1.9}, {"member": "e⁻ + Fe(CO)3(PF3) → Fe(CO)3 + PF3⁻", "note": "The methods disagree on the spin of Fe(CO)3(PF3): the singlet is lower in B2GP-PLYP-D3(BJ), by up to 0.17 eV. The relaxed Fe(CO)3(PF3) is taken as the triplet in every method. In the reference determinant of B2GP-PLYP-D3(BJ), Fe(CO)3(PF3) is a mixture of spins (⟨S²⟩ is 2.34, against 2.00 for a pure triplet), which makes B2GP-PLYP-D3(BJ) less sure. Its own record has more doubts.", "ωB97M-V": 1.65, "PBE0-D3(BJ)": 1.58, "r²SCAN-D4": 1.71, "B2GP-PLYP-D3(BJ)": 2.19}, {"member": "e⁻ + Ru(CO)3(PF3) → Ru(CO)3 + PF3⁻", "ωB97M-V": 2.05, "PBE0-D3(BJ)": 1.96, "r²SCAN-D4": 1.93, "B2GP-PLYP-D3(BJ)": 2.16}, {"member": "e⁻ + Ni(CO)3(PF3) → Ni(CO)3 + PF3⁻", "ωB97M-V": 1.44, "PBE0-D3(BJ)": 1.35, "r²SCAN-D4": 1.5, "B2GP-PLYP-D3(BJ)": 1.94}], "agreement": {"margin": 0.05, "all methods": {"on_each_member's_sign": {"agree": 4, "disagree": 0}, "on_each_pair's_order": {"agree": 3, "disagree": 1, "too_close_to_tell": 2}}, "PBE0-D3(BJ) against ωB97M-V": {"on_each_member's_sign": {"agree": 4, "disagree": 0}, "on_each_pair's_order": {"agree": 6, "disagree": 0}, "mean_difference": -0.08, "mean_absolute_difference_as_percent_of_the_mean_size": 4.6, "mean_absolute_difference_in_changes_between_members_as_percent_of_their_mean_size": 4.1}, "r²SCAN-D4 against ωB97M-V": {"on_each_member's_sign": {"agree": 4, "disagree": 0}, "on_each_pair's_order": {"agree": 5, "disagree": 1}, "mean_difference": -0.03, "mean_absolute_difference_as_percent_of_the_mean_size": 5.2, "mean_absolute_difference_in_changes_between_members_as_percent_of_their_mean_size": 36.9}, "B2GP-PLYP-D3(BJ) against ωB97M-V": {"on_each_member's_sign": {"agree": 4, "disagree": 0}, "on_each_pair's_order": {"agree": 3, "disagree": 1, "too_close_to_tell": 2}, "mean_difference": 0.32, "mean_absolute_difference_as_percent_of_the_mean_size": 18.5, "mean_absolute_difference_in_changes_between_members_as_percent_of_their_mean_size": 85.1}}}, {"quantity": "the threshold at 0 K of dissociative ionisation, in eV", "methods_and_checks": ["A threshold is the least energy that an electron has to bring for the parts at rest, with no barrier or resonance calculated, and a negative one means that the step gives out energy. Single points in PySCF, in a triple-zeta basis with diffuse functions (quadruple zeta for CCSD(T)), on ωB97X-D3(BJ) structures, with a shared spin–orbit shift and, unless the value is vertical, zero-point energy. A member may never have been made. Each ion has the lowest form that any start reached. Other isomers weren't searched for, and may lie lower. The check that follows covers only the members that are marked as within it. On 16 measured thresholds of dissociative ionisation (of halomethanes, three hydrides and three carbonyls), ωB97M-V is off by a mean of 0.25 eV (2.1%), which passes the limit of 3% that was set beforehand, as do its trends."], "members": [{"member": "e⁻ + Mo(CO)3(PF3) → Mo(CO)3⁺ + PF3 + 2 e⁻", "note": "ωB97M-V lies 0.45 eV outside the other functionals' range for this value, so the main value is unsure. In smaller compounds of transition metals where it did so, CCSD(T) usually lay towards the others.", "ωB97M-V": 9.12, "PBE0-D3(BJ)": 9.57, "r²SCAN-D4": 9.68, "B2GP-PLYP-D3(BJ)": 9.81}, {"member": "e⁻ + Fe(CO)3(PF3) → Fe(CO)3⁺ + PF3 + 2 e⁻", "note": "The methods disagree on the spin of Fe(CO)3(PF3): the singlet is lower in B2GP-PLYP-D3(BJ), by up to 0.17 eV. The relaxed Fe(CO)3(PF3) is taken as the triplet in every method. ωB97M-V lies 0.51 eV outside the other functionals' range for this value, so the main value is unsure. In smaller compounds of transition metals where it did so, CCSD(T) usually lay towards the others. Its own record has more doubts.", "ωB97M-V": 7.91, "PBE0-D3(BJ)": 8.42, "r²SCAN-D4": 9.37, "B2GP-PLYP-D3(BJ)": 9.16}, {"member": "e⁻ + Ru(CO)3(PF3) → Ru(CO)3⁺ + PF3 + 2 e⁻", "note": "ωB97M-V lies 0.38 eV outside the other functionals' range for this value, so the main value is unsure. In smaller compounds of transition metals where it did so, CCSD(T) usually lay towards the others.", "ωB97M-V": 8.84, "PBE0-D3(BJ)": 9.22, "r²SCAN-D4": 9.45, "B2GP-PLYP-D3(BJ)": 9.62}, {"member": "e⁻ + Ni(CO)3(PF3) → Ni(CO)3⁺ + PF3 + 2 e⁻", "note": "ωB97M-V lies 0.36 eV outside the other functionals' range for this value, so the main value is unsure. In smaller compounds of transition metals where it did so, CCSD(T) usually lay towards the others. The double hybrid lies 1.19 eV outside the other functionals' range for this value. Either side may be wrong, as where one determinant describes a species badly.", "ωB97M-V": 8.64, "PBE0-D3(BJ)": 9.0, "r²SCAN-D4": 9.98, "B2GP-PLYP-D3(BJ)": 11.17}], "agreement": {"margin": 0.05, "all methods": {"on_each_member's_sign": {"agree": 4, "disagree": 0}, "on_each_pair's_order": {"agree": 4, "disagree": 2}}, "PBE0-D3(BJ) against ωB97M-V": {"on_each_member's_sign": {"agree": 4, "disagree": 0}, "on_each_pair's_order": {"agree": 6, "disagree": 0}, "mean_difference": 0.425, "mean_absolute_difference_as_percent_of_the_mean_size": 4.9, "mean_absolute_difference_in_changes_between_members_as_percent_of_their_mean_size": 13.6}, "r²SCAN-D4 against ωB97M-V": {"on_each_member's_sign": {"agree": 4, "disagree": 0}, "on_each_pair's_order": {"agree": 4, "disagree": 2}, "mean_difference": 0.992, "mean_absolute_difference_as_percent_of_the_mean_size": 11.5, "mean_absolute_difference_in_changes_between_members_as_percent_of_their_mean_size": 89.6}, "B2GP-PLYP-D3(BJ) against ωB97M-V": {"on_each_member's_sign": {"agree": 4, "disagree": 0}, "on_each_pair's_order": {"agree": 4, "disagree": 2}, "mean_difference": 1.31, "mean_absolute_difference_as_percent_of_the_mean_size": 15.2, "mean_absolute_difference_in_changes_between_members_as_percent_of_their_mean_size": 156.4}}}, {"quantity": "the threshold at 0 K of dissociative attachment, with the electron on what remains, in eV", "methods_and_checks": ["A threshold is the least energy that an electron has to bring for the parts at rest, with no barrier or resonance calculated, and a negative one means that the step gives out energy. Single points in PySCF, in a triple-zeta basis with diffuse functions (quadruple zeta for CCSD(T)), on ωB97X-D3(BJ) structures, with a shared spin–orbit shift and, unless the value is vertical, zero-point energy. A member may never have been made. Each ion has the lowest form that any start reached. Other isomers weren't searched for, and may lie lower. Thresholds of attachment aren't checked against measurements."], "members": [{"member": "e⁻ + Mo(CO)3(PF3) → Mo(CO)3⁻ + PF3", "ωB97M-V": 0.33, "PBE0-D3(BJ)": 0.22, "r²SCAN-D4": 0.12, "B2GP-PLYP-D3(BJ)": 0.22}, {"member": "e⁻ + Fe(CO)3(PF3) → Fe(CO)3⁻ + PF3", "note": "The methods disagree on the spin of Fe(CO)3(PF3): the singlet is lower in B2GP-PLYP-D3(BJ), by up to 0.17 eV. The relaxed Fe(CO)3(PF3) is taken as the triplet in every method. The methods disagree on the spin of Fe(CO)3⁻: the quartet is lower in B2GP-PLYP-D3(BJ), by up to 0.21 eV. The relaxed Fe(CO)3⁻ is taken as the doublet in every method. Its own record has more doubts.", "ωB97M-V": -0.06, "PBE0-D3(BJ)": -0.2, "r²SCAN-D4": -0.38, "B2GP-PLYP-D3(BJ)": 0.37}, {"member": "e⁻ + Ru(CO)3(PF3) → Ru(CO)3⁻ + PF3", "ωB97M-V": 0.1, "PBE0-D3(BJ)": -0.06, "r²SCAN-D4": -0.24, "B2GP-PLYP-D3(BJ)": -0.17}, {"member": "e⁻ + Ni(CO)3(PF3) → Ni(CO)3⁻ + PF3", "note": "In the reference determinant of B2GP-PLYP-D3(BJ), Ni(CO)3⁻ is a mixture of spins (⟨S²⟩ is 0.99, against 0.75 for a pure doublet), which makes B2GP-PLYP-D3(BJ) less sure.", "ωB97M-V": 0.18, "PBE0-D3(BJ)": -0.06, "r²SCAN-D4": -0.14, "B2GP-PLYP-D3(BJ)": 0.72}], "agreement": {"margin": 0.05, "all methods": {"on_each_member's_sign": {"agree": 1, "disagree": 3}, "on_each_pair's_order": {"agree": 2, "disagree": 3, "too_close_to_tell": 1}}, "PBE0-D3(BJ) against ωB97M-V": {"on_each_member's_sign": {"agree": 2, "disagree": 2}, "on_each_pair's_order": {"agree": 5, "disagree": 0, "too_close_to_tell": 1}, "mean_difference": -0.163, "mean_absolute_difference_as_percent_of_the_mean_size": 97.0, "mean_absolute_difference_in_changes_between_members_as_percent_of_their_mean_size": 32.8}, "r²SCAN-D4 against ωB97M-V": {"on_each_member's_sign": {"agree": 2, "disagree": 2}, "on_each_pair's_order": {"agree": 6, "disagree": 0}, "mean_difference": -0.297, "mean_absolute_difference_as_percent_of_the_mean_size": 177.6, "mean_absolute_difference_in_changes_between_members_as_percent_of_their_mean_size": 31.2}, "B2GP-PLYP-D3(BJ) against ωB97M-V": {"on_each_member's_sign": {"agree": 2, "disagree": 2}, "on_each_pair's_order": {"agree": 3, "disagree": 3}, "mean_difference": 0.147, "mean_absolute_difference_as_percent_of_the_mean_size": 201.5, "mean_absolute_difference_in_changes_between_members_as_percent_of_their_mean_size": 237.6}}}]}